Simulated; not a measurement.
{"formula": "TmPaS4", "space_group": "P2/m", "property": "band gap", "method": {"name": "HSE06, without phonons or spin–orbit coupling, but for the values that name the coupling", "program": "our DFT code", "known_error": "In our three tests on gaps that end in an empty f level, HSE06 without spin–orbit coupling lay 0 to 1.1 eV above the measured optical gap."}, "notes": ["Real 4f levels can lie within the gap, and absorb light below it.", "Coordinates of k are in the reciprocal axes of the conventional cell.", "The remaining notes are on the crystal's structure and ground state.", "Few compounds of Pa have been made, so a missing competing phase is likelier than usual.", "Tm is calculated as trivalent, with its 4f electrons held in the core, so their moment and levels are left out. Its PAW file is pslibrary's, regenerated with an added f projector that was set by agreement with VASP.", "Tm's empty 4f level may really lie below the conduction band, and narrow the gap.", "The ground state's values with spin–orbit coupling are our DFT code's without it, plus the changes that VASP finds in r²SCAN, since our DFT code can't add it with our PAW files that hold 4f electrons in the core."], "caution": "The crystal's structure or ground state is in some doubt; see the notes after the results.", "structure": {"cell": {"a": 6.797, "b": 4.027, "c": 6.145, "beta": 110.75}, "sites": [["Tm", "1a", 0, 0, 0], ["Pa", "1e", 0.5, 0.5, 0], ["S", "2m", 0.2635, 0, 0.7584], ["S", "2n", 0.2483, 0.5, 0.2354]], "relaxed_in": "r²SCAN+rVV10", "starting_structure": "a calculated one from the Alexandria database"}, "values": {"band_gap_eV": 2.41, "gap_type": "indirect", "valence_top_at": "zone-boundary point k = (0.5, 0, 0)", "conduction_bottom_at": "zone-boundary point k = (0, 0.5, 0.5)", "least_direct_gap_eV": 2.63, "least_direct_gap_at": "zone-boundary point k = (0.5, 0, 0)", "band_gap_with_spin_orbit_eV": 2.17, "least_direct_gap_with_spin_orbit_eV": 2.43}, "ground_state": {"method": "r²SCAN+rVV10", "program": "our DFT code", "energy_above_hull_meV_per_atom": 45, "band_gap_eV": 1.64, "band_gap_with_spin_orbit_eV": 1.41, "magnetic_order_without_4f_moments": "none"}, "notes_on_the_results": {"notes": ["The gap with spin–orbit coupling is HSE06's, less the 0.24 eV that the coupling takes from the gap in VASP's r²SCAN on this structure. That is only an estimate, and may be too wide, since VASP's band edges weren't searched for. The least direct gap with it is estimated in the same way. The coupling can't be added in our DFT code, since our PAW files with 4f electrons in the core are only scalar-relativistic.", "The remaining notes are on the crystal's structure and ground state.", "The ground state's band edges weren't searched for again with spin–orbit coupling, so its gap with that may be too wide."]}, "run_times": {"this_property": ["Our DFT code, HSE06 single point with band energies (6 atoms, 54 k-points, bands at 8 k-points): 73 s on 16 vCPUs (Intel Xeon)."]}}